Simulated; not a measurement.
{"formula": "Ba2SrSbO6", "space_group": "Fm-3m", "property": "magnetic ordering temperature, exchange couplings and magnons", "method": {"name": "r²SCAN linear response, with a classical Monte Carlo", "program": "The DFT code and UppASD 6.0.2"}, "notes": ["These values belong to the calculated collinear order, which may well not be the real one, and another order would have others.", "The spins are turned slightly, with all the electrons free to relax, and the energy is mapped on E = −Σ J e·e over pairs of unit vectors, so a positive J favours parallel spins.", "The Curie–Weiss temperature is much rougher than an ordering temperature, and can have the wrong sign where couplings compete.", "A coupling's neighbours are the number of such pairs that an atom of its first site has, on average.", "The values leave out spin–orbit coupling.", "The remaining notes are on the crystal's structure and ground state.", "r²SCAN can give a metal moments that are too large, or that the real one lacks, and can choose the wrong order."], "caution": "Some of these results are doubtful; see the notes after them.", "structure": {"cell": {"a": 8.698}, "sites": [["Ba", "8c", 0.25, 0.25, 0.25], ["Sr", "4a", 0, 0, 0], ["Sb", "4b", 0.5, 0.5, 0.5], ["O", "24e", 0.2731, 0, 0]], "relaxed_in": "r²SCAN", "starting_structure": "a calculated one from the Open Quantum Materials Database"}, "values": {"curie_temperature_K": 101, "mean_field_temperature_K": 151, "curie_weiss_temperature_K": 151, "model_keeps_the_order": true, "magnon_bandwidth_meV": 651, "spin_wave_stiffness_meV_Å2": 628, "exchange_stiffness_pJ_per_m": 1.5, "mean_spins_with_what_they_induce_μB": {"O": 0.17}, "chief_couplings": [{"pair": "O–O", "distance_Å": 2.79, "neighbours": 4, "J_meV": 4.1}, {"pair": "O–O", "distance_Å": 3.36, "neighbours": 4, "J_meV": 2.2}, {"pair": "O–O", "distance_Å": 3.95, "neighbours": 1, "J_meV": 10.3}, {"pair": "O–O", "distance_Å": 4.37, "neighbours": 4, "J_meV": 1.5}, {"pair": "O–O", "distance_Å": 5.33, "neighbours": 16, "J_meV": -0.7}, {"pair": "O–O", "distance_Å": 6.15, "neighbours": 8, "J_meV": 0.9}, {"pair": "O–O", "distance_Å": 6.15, "neighbours": 4, "J_meV": 0.2}]}, "ground_state": {"method": "r²SCAN", "program": "dft", "energy_above_hull_meV_per_atom": 61, "magnetic_order": "ferromagnetic"}, "notes_on_the_results": {"notes": ["No d or f shell in it has a moment of over 0.25 μB, so the model takes the atoms with the largest moments for its spins. Such moments needn't act as rigid spins, so its temperatures may be far off.", "An oxide or a halide without a gap is often a false metal, whose couplings can be far from the real crystal's.", "In this calculation it is a metal.", "All of one atom's couplings add up to: O +39.0 meV. The model fades them out between 12 and 24 Å, and each sum is of the faded ones, though the chief couplings are given whole.", "In the model this order is stable against every small turn, so no spiral, canting or other order lies lower.", "Moments this small change their size as they turn, which the model leaves out, so the temperatures may be wrong by a factor of two or more.", "The magnons are from linear spin-wave theory without anisotropy. The higher magnons would be broadened by the electrons' spin flips. The model holds these small moments at a fixed size, so its magnons may be far off.", "The response is on a k-mesh of 512 points, with a smearing of 0.1 eV.", "A metal's distant couplings converge slowly. In our test on 142 metals of up to 16 atoms, by the force theorem, a k-mesh 1.5 times as fine, with the couplings faded out by 36 Å, changed the mean-field temperature by a median 1%. It changed those stiffnesses and magnon speeds that we would give as values by a median 3%, and one in ten by over 14%, and it reversed the order's stability against small turns in 9 of the metals.", "The remaining notes are on the crystal's structure and ground state.", "The crystal's carriers and moments are those of holes in its anions' p bands. A functional without exact exchange spreads such holes too far, and so can a hybrid on the same symmetric structure. A real crystal would probably trap them, on single anions or in bonds between two, and not be a magnetic metal."]}, "run_times": {"this_property": ["r²SCAN single point (10 atoms, 5×5×5 k-mesh, spin-polarised, light settings): 7 s on 4 vCPUs (Intel Xeon).", "r²SCAN single point with exchange couplings (10 atoms, 8×8×8 k-mesh, spin-polarised): 10 min on 4 vCPUs (Intel Xeon).", "UppASD, classical Heisenberg Monte Carlo temperature scan with the model's ground state and spin waves (6 spins and 6,414 couplings per cell, supercells of some thousands of spins): 4.8 min on 4 vCPUs (AMD EPYC).", "Together these used 60 vCPU-minutes."]}}